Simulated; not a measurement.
{"formula": "Sr2Cu2HfS5", "space_group": "C2/m", "property": "quasiparticle band gap", "method": {"name": "G₀W₀ from r²SCAN with the DFT code's correction for the incomplete basis, without phonons or spin–orbit coupling, but for the values that name the coupling", "program": "The DFT code, with the basis correction from", "known_error": "In our tests on 40 compounds of Cu, G₀W₀ from r²SCAN with the basis correction and the self-energy's diagonal alone missed 26 measured band gaps by 0.3 eV on average (by 14% in the median) and by 0.8 at worst, and was too wide in 6 and too narrow in 20. It lay from 0.19 eV below to 0.78 eV above the 14 measured optical gaps, which excitons can lower, and differed from them by 7% in the median. Spin–orbit coupling was included in those tests."}, "notes": ["For the gap with spin–orbit coupling, each band edge is moved as the coupling moves it in r²SCAN.", "Excitons absorb light below this gap: by some tens of meV in a covalent semiconductor, by up to several tenths of an eV in an oxide, and by 1 to 4 eV where molecular ions or separate groups, such as NO₂⁻ or VO₄³⁻, hold them.", "Coordinates of k are in the reciprocal axes of the conventional cell."], "structure": {"cell": {"a": 13.05, "b": 3.863, "c": 9.147, "beta": 116.62}, "sites": [["Sr", "4i", 0.1737, 0, 0.7039], ["Cu", "4i", 0.4434, 0, 0.7055], ["Hf", "2a", 0, 0, 0], ["S", "2d", 0, 0.5, 0.5], ["S", "4i", 0.1532, 0, 0.2974], ["S", "4i", 0.3863, 0, 0.0558]], "relaxed_in": "r²SCAN", "starting_structure": "a calculated one, made by putting other elements into a structure from the Materials Project or the Crystallography Open Database and relaxing it with the learned potential PET-OMat"}, "values": {"band_gap_eV": 1.32, "gap_type": "indirect", "valence_top_at": "Γ", "conduction_bottom_at": "zone-boundary point k = (1, 0, 0)", "least_direct_gap_eV": 1.56, "least_direct_gap_at": "zone-boundary point k = (1, 0, 0)", "numerical_error_eV": 0.25, "quasiparticle_weight_at_valence_top": 0.72, "quasiparticle_weight_at_conduction_bottom": 0.76, "gap_between_the_same_states_in_r²SCAN_eV": 0.4, "gap_between_the_same_states_with_bare_exchange_eV": 9.0, "band_gap_with_spin_orbit_eV": 1.32, "least_direct_gap_with_spin_orbit_eV": 1.54}, "ground_state": {"method": "r²SCAN", "program": "dft", "energy_above_hull_meV_per_atom": 0, "band_gap_eV": 0.4, "band_gap_with_spin_orbit_eV": 0.4, "magnetic_order": "none"}, "notes_on_the_results": {"notes": ["On 72 k-points, with the screening and the empty bands cut off at 100 eV, G₀W₀'s gap is an unconverged 0.89 eV between the final edge states. Extrapolating the mesh, from 30 and 72 points, changes that by +0.01 eV. The DFT code's own correction for the incomplete basis, taken from two further runs on that finer mesh, one without it and one with it and with the program's own choice of bands and screening cutoff, changes it by +0.42 eV. The numerical error is about ±0.25 eV, mostly from the basis. The basis's share of that error isn't measured for this crystal, but is taken as 40% of the correction, and at least 0.25 eV.", "The compact d levels of Cu converge very slowly with the basis in GW, so where they form a band edge, the gap rests on the DFT code's correction for that basis, and may be off by a few tenths of an eV.", "Spin–orbit coupling changes r²SCAN's gap by under 0.02 eV.", "As is usual, this G₀W₀ takes only the self-energy's diagonal, and linearises the quasiparticle equation. The weights Z are from the runs without the basis correction.", "The DFT code gives the quasiparticle levels and their correction for the basis, and our own scripts extrapolate them in k-points and interpolate them onto a denser mesh of k-points."]}, "run_times": {"this_property": ["G₀W₀@r²SCAN quasiparticle energies with their ground state, 2 runs (10 atoms, 525 bands, 100 eV screening cutoff): 30 s (30 k-points) and 42 s (72 k-points) on 16 vCPUs (Intel Xeon).", "r²SCAN single point with band energies (10 atoms, 108 k-points, bands at 30 k-points): 19 s on 4 vCPUs (Intel Xeon).", "G₀W₀@r²SCAN quasiparticle energies without the basis correction, with their ground state (10 atoms, 72 k-points, 525 bands, 100 eV screening cutoff): 98 s on 4 vCPUs (Intel Xeon).", "G₀W₀@r²SCAN quasiparticle energies with the basis correction, with their ground state (10 atoms, 72 k-points, 327 bands, 100 eV screening cutoff): 93 s on 4 vCPUs (Intel Xeon).", "r²SCAN+SOC single point with band energies (10 atoms, 81 k-points, with a search for the band edges over many further k-points): 15 s on 16 vCPUs (Intel Xeon).", "Together these used 37 vCPU-minutes."]}}